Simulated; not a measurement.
{"material": "PtGe₂ on 3C-SiC(110)", "family": "contacts to silicon carbide", "design": {"semiconductor": "3C-SiC", "face": "(110)", "contact": "PtGe2"}, "name": "PtGe₂ on 3C-SiC(110)", "semiconductor": "3C-SiC", "semiconductor_face": "(110)", "contact": "PtGe2", "contact_structure": "CaCl₂ type", "contact_space_group": "Pnnm", "spin": "none, so any magnetic order is left out", "terminating_element": null, "segregated_element": null, "method": "Periodic cells of alternating semiconductor and contact, each with two interfaces and its own orientation of the contact, which takes the strain. The learned potential PET-MAD chose each cell's endings and arrangement. Our DFT code then relaxed all but the semiconductor's middle in r²SCAN (PAW, 480 eV). A barrier joins r²SCAN's Fermi level to the bulk's HSE06 band edges through the electrostatic potential in that middle, with spin–orbit coupling in the valence edge. It and the interface energy are means of the cell's two interfaces. The interface energy is against the bulk semiconductor and the strained contact, whose strain energy is the learned potential's, at the chemical potentials given, which are in the middle of any range that is left free, and against the pure element for any added atoms. That with no reservoir has each cell at the potentials that favour it least, of those that the two crystals allow. A relaxation has settled once its forces are under 0.12 eV/Å and the next step promises under 0.03 eV, or once they are under 0.35 eV/Å and two steps have gained under 0.03 eV.", "check_against_measurements": {"summary": "This method failed its comparison with measurements on such contacts. Against 8 published barriers of cleanly laid or reacted contacts on bare 6H-SiC, it was 0.39 eV off (root mean square), and 0.18 eV too high on average. Seven more, on oxygen-covered 3C-SiC, were 0.71 eV too low. Over all 15, the difference between two contacts was 0.51 eV off, which is worse than the 0.41 eV of predicting none, and had the right sign in only 12 of 23 pairs that differ by 0.2 eV or more. Most compounds, and interface energies, are unchecked. The calculated gaps are 0.11 to 0.14 eV under the measured ones in Hara's thesis (Kyoto University). So these values are this method's, and aren't known to be a real contact's.", "properties": {}}, "notes": ["every interface is clean and at 0 K; the search lets the outer 3 to 4 Å of each crystal mix, which for a reactive metal can take up most or all of the contact, as that may be only 11 Å thick", "the search is short and can miss the lowest arrangement, and the barriers have no image lowering or band bending", "the k-mesh is shifted to leave out the zone's centre, so states at a band's very edge aren't sampled; a negative barrier means that the Fermi level lies in the band, and its size is rough", "VASP supplied the band edges' small steps from the k-mesh to the true extrema, and the spin–orbit shift"], "electron_barrier_eV": 0.52, "hole_barrier_eV": 1.7, "hse06_band_gap_eV": 2.22, "interface_energy_J_per_m2": 1.72, "interface_energy_with_no_reservoir_J_per_m2": 2.1, "values_are": "means over the cells", "cells_without_a_result": 0, "barrier_standard_error_eV": 0.19, "barrier_standard_error_is": "from the 0.27 eV by which such a contact's cells usually scatter", "chemical_potentials_against_the_elements_eV": {"Si": -0.36, "C": -0.36, "Pt": -0.49, "Ge": -0.24}, "cells": [{"contact_face": "(110)", "contact_strains_percent": [3.7, 2.7], "area_angstrom2": 53.6, "formula": "C59Ge29Pt16Si61", "electron_barrier_eV": 0.58, "hole_barrier_eV": 1.64, "interface_energy_J_per_m2": 1.67, "rough_electron_barriers_at_the_semiconductors_upper_and_lower_faces_from_the_field_in_its_middle_eV": [0.52, 0.63], "k_mesh": [4, 4, 1], "largest_force_eV_per_angstrom": 0.058, "relaxation_settled": true, "thickest_mixed_layer_angstrom": 0.0, "contact_atoms": 45, "contact_atoms_over_3.6_angstrom_from_the_semiconductors": 30, "structure_from_the_learned_potential": {"lattice_angstrom": [[6.157, 0.0, 0.0], [0.0, 8.707, 0.0], [-0.028, 2.392, 38.907]], "species": ["Ge", "Ge", "Ge", "Ge", "Ge", "Pt", "Pt", "Pt", "Ge", "Pt", "Ge", "Ge", "Si", "C", "Si", "Si", "Si", "C", "C", "C", "C", "C", "Si", "Si", "Si", "Si", "C", "Si", "Si", "C", "Si", "C", "C", "Si", "C", "C", "C", "C", "C", "Si", "Si", "Si", "Si", "Si", "C", "Si", "C", "Si", "C", "Si", "C", "Si", "C", "Si", "C", "Si", "C", "Si", "C", "Si", "C", "Si", "C", "Si", "C", "Si", "C", "Si", "C", "Si", "C", "Si", "C", "Si", "C", "Si", "C", "Si", "C", "Si", "C", "Si", "C", "Si", "C", "Si", "C", "Si", "C", "Si", "C", "Si", "C", "Si", "C", "Si", "C", "Si", "C", "Si", "C", "Si", "C", "Si", "C", "Si", "C", "Si", "Si", "C", "C", "C", "C", "Si", "Si", "C", "C", "Si", "Si", "Si", "Si", "C", "C", "C", "C", "Si", "Si", "C", "C", "Si", "Si", "Si", "Ge", "Ge", "Ge", "Pt", "Pt", "Pt", "Pt", "Ge", "Ge", "Ge", "Ge", "Ge", "Ge", "Ge", "Ge", "Pt", "Pt", "Pt", "Pt", "Ge", "Ge", "Ge", "Ge", "Ge", "Ge", "Ge", "Ge", "Pt", "Pt", "Pt", "Pt", "Ge", "Ge"], "cartesian_positions_angstrom": [[4.683, 7.392, -16.085], [1.538, 7.362, -16.085], [1.42, 1.208, -15.709], [4.767, 1.243, -15.691], [0.014, 4.209, -14.414], [3.064, 1.664, -13.948], [4.648, 6.138, -13.864], [1.526, 6.135, -13.861], [3.11, 4.19, -13.476], [0.01, 1.879, -13.441], [3.08, 8.041, -13.335], [6.144, 8.094, -13.277], [1.784, 2.054, -11.778], [3.147, 3.34, -11.586], [1.528, 6.5, -11.49], [4.615, 6.512, -11.48], [4.901, 2.482, -11.442], [3.074, 7.561, -11.407], [-0.002, 7.548, -11.385], [1.568, 1.142, -10.104], [4.668, 1.153, -10.048], [1.479, 5.339, -10.026], [3.118, 0.053, -10.026], [0.025, 0.044, -10.015], [3.051, 4.341, -10.012], [6.057, 4.257, -9.998], [4.582, 5.408, -9.978], [1.548, 2.186, -8.495], [1.524, 6.52, -8.491], [3.074, 7.635, -8.487], [4.618, 6.544, -8.469], [0.005, 7.638, -8.474], [3.081, 3.257, -8.471], [4.62, 2.172, -8.454], [-0.001, 3.243, -8.43], [1.54, 1.088, -6.95], [1.542, 5.447, -6.937], [4.62, 5.448, -6.932], [4.612, 1.078, -6.926], [3.08, 4.356, -6.932], [3.072, -0.008, -6.93], [0.001, -0.002, -6.927], [0.004, 4.359, -6.92], [4.618, 6.532, -5.387], [3.079, 3.266, -5.393], [4.617, 2.175, -5.388], [3.077, 7.618, -5.388], [1.54, 6.531, -5.389], [6.157, 3.264, -5.386], [1.539, 2.176, -5.396], [6.158, 7.619, -5.388], [0.0, 0.0, -3.848], [4.618, 5.442, -3.848], [0.0, 4.354, -3.848], [4.618, 1.088, -3.848], [3.079, 0.0, -3.848], [1.539, 5.442, -3.848], [3.079, 4.354, -3.848], [1.539, 1.088, -3.848], [1.539, 2.177, -2.309], [0.0, 7.619, -2.309], [1.539, 6.531, -2.309], [0.0, 3.265, -2.309], [4.618, 2.177, -2.309], [3.079, 7.619, -2.309], [4.618, 6.531, -2.309], [3.079, 3.265, -2.309], [3.079, 4.354, -0.77], [1.539, 1.088, -0.77], [3.079, 0.0, -0.77], [1.539, 5.442, -0.77], [6.157, 4.354, -0.77], [4.618, 1.088, -0.77], [6.157, 0.0, -0.77], [4.618, 5.442, -0.77], [4.618, 6.531, 0.77], [3.079, 3.265, 0.77], [4.618, 2.177, 0.77], [3.079, 7.619, 0.77], [1.539, 6.531, 0.77], [0.0, 3.265, 0.77], [1.539, 2.177, 0.77], [0.0, 7.619, 0.77], [0.0, 0.0, 2.309], [4.618, 5.442, 2.309], [0.0, 4.354, 2.309], [4.618, 1.088, 2.309], [3.079, 0.0, 2.309], [1.539, 5.442, 2.309], [3.079, 4.354, 2.309], [1.539, 1.088, 2.309], [1.539, 2.177, 3.848], [0.0, 7.619, 3.848], [1.539, 6.531, 3.848], [0.0, 3.265, 3.848], [4.618, 2.177, 3.848], [3.079, 7.619, 3.848], [4.618, 6.531, 3.848], [3.079, 3.265, 3.848], [3.079, 4.357, 5.383], [1.54, 1.084, 5.386], [3.079, -0.005, 5.392], [1.539, 5.445, 5.4], [0.0, 4.357, 5.386], [4.618, 1.084, 5.386], [0.0, -0.005, 5.391], [4.618, 5.445, 5.4], [1.539, 2.177, 6.919], [4.619, 2.177, 6.919], [3.079, 3.274, 6.916], [0.0, 7.61, 6.93], [0.0, 3.276, 6.924], [3.078, 7.608, 6.932], [4.619, 6.532, 6.952], [1.538, 6.532, 6.952], [1.54, 1.035, 8.44], [4.618, 1.034, 8.44], [3.078, 4.403, 8.442], [-0.001, 4.4, 8.461], [3.079, 8.67, 8.48], [0.001, 8.667, 8.482], [4.616, 5.477, 8.524], [1.54, 5.476, 8.524], [3.079, 3.236, 9.836], [0.0, 3.228, 9.861], [1.543, 2.194, 9.885], [4.615, 2.193, 9.885], [0.001, 7.595, 10.034], [3.079, 7.625, 10.056], [4.619, 6.493, 10.181], [1.541, 6.492, 10.18], [3.077, 8.645, 11.627], [0.001, 8.635, 11.715], [3.084, 3.75, 11.731], [0.006, 3.685, 11.782], [1.602, 1.644, 12.208], [4.555, 1.642, 12.208], [4.627, 5.521, 12.507], [1.536, 5.522, 12.507], [3.086, 7.227, 13.509], [0.005, 7.156, 13.603], [1.751, 2.095, 14.642], [4.408, 2.094, 14.642], [4.619, 4.549, 14.914], [1.55, 4.549, 14.912], [3.083, 7.65, 16.014], [0.004, 7.674, 16.062], [1.556, 0.873, 16.789], [4.607, 0.874, 16.789], [3.085, 5.248, 16.831], [0.008, 5.237, 16.819], [3.082, 2.803, 17.639], [0.005, 2.782, 17.573], [1.542, 5.902, 18.734], [4.628, 5.902, 18.731], [1.519, 8.439, 19.027], [4.646, 8.439, 19.024], [3.085, 2.861, 20.183], [0.004, 2.825, 20.126], [1.502, 4.759, 20.986], [4.668, 4.756, 20.981], [3.086, 0.429, 20.93], [0.002, 0.379, 20.933], [3.088, 6.663, 21.37], [0.003, 6.668, 21.92]]}, "structure_relaxed_in_r2scan": {"lattice_angstrom": [[6.157, 0.0, 0.0], [0.0, 8.707, 0.0], [-0.014, 2.474, 38.908]], "species": ["Ge", "Ge", "Ge", "Ge", "Ge", "Pt", "Pt", "Pt", "Ge", "Pt", "Ge", "Ge", "Si", "C", "Si", "Si", "Si", "C", "C", "C", "C", "C", "Si", "Si", "Si", "Si", "C", "Si", "Si", "C", "Si", "C", "C", "Si", "C", "C", "C", "C", "C", "Si", "Si", "Si", "Si", "Si", "C", "Si", "C", "Si", "C", "Si", "C", "Si", "C", "Si", "C", "Si", "C", "Si", "C", "Si", "C", "Si", "C", "Si", "C", "Si", "C", "Si", "C", "Si", "C", "Si", "C", "Si", "C", "Si", "C", "Si", "C", "Si", "C", "Si", "C", "Si", "C", "Si", "C", "Si", "C", "Si", "C", "Si", "C", "Si", "C", "Si", "C", "Si", "C", "Si", "C", "Si", "C", "Si", "C", "Si", "C", "Si", "Si", "C", "C", "C", "C", "Si", "Si", "C", "C", "Si", "Si", "Si", "Si", "C", "C", "C", "C", "Si", "Si", "C", "C", "Si", "Si", "Si", "Ge", "Ge", "Ge", "Pt", "Pt", "Pt", "Pt", "Ge", "Ge", "Ge", "Ge", "Ge", "Ge", "Ge", "Ge", "Pt", "Pt", "Pt", "Pt", "Ge", "Ge", "Ge", "Ge", "Ge", "Ge", "Ge", "Ge", "Pt", "Pt", "Pt", "Pt", "Ge", "Ge"], "cartesian_positions_angstrom": [[4.697, 7.425, -16.079], [1.503, 7.394, -16.086], [1.387, 1.228, -15.708], [4.775, 1.275, -15.643], [0.016, 4.207, -14.375], [3.018, 1.682, -13.971], [4.65, 6.112, -13.893], [1.528, 6.121, -13.891], [3.101, 4.204, -13.459], [0.046, 1.905, -13.424], [3.083, 8.054, -13.336], [6.13, 8.131, -13.257], [1.786, 2.052, -11.771], [3.166, 3.334, -11.593], [1.529, 6.507, -11.497], [4.613, 6.514, -11.48], [4.935, 2.488, -11.435], [3.075, 7.564, -11.407], [-0.004, 7.541, -11.39], [1.575, 1.143, -10.099], [4.678, 1.155, -10.046], [1.478, 5.335, -10.037], [3.128, 0.053, -10.021], [0.028, 0.037, -10.012], [3.054, 4.342, -10.012], [6.044, 4.255, -9.994], [4.576, 5.417, -9.972], [1.549, 2.19, -8.492], [1.524, 6.518, -8.499], [3.073, 7.637, -8.482], [4.615, 6.548, -8.472], [0.007, 7.637, -8.472], [3.086, 3.256, -8.471], [4.627, 2.17, -8.453], [0.0, 3.247, -8.419], [1.539, 1.089, -6.947], [1.543, 5.447, -6.939], [4.621, 5.451, -6.932], [4.613, 1.076, -6.924], [3.082, 4.357, -6.937], [3.071, -0.006, -6.928], [0.003, -0.003, -6.926], [0.004, 4.357, -6.92], [4.618, 6.532, -5.388], [3.079, 3.268, -5.393], [4.617, 2.176, -5.39], [3.077, 7.619, -5.386], [1.541, 6.531, -5.391], [6.157, 3.268, -5.382], [1.539, 2.178, -5.397], [6.159, 7.619, -5.386], [0.0, 0.0, -3.848], [4.618, 5.442, -3.848], [0.0, 4.354, -3.848], [4.618, 1.088, -3.848], [3.079, 0.0, -3.848], [1.539, 5.442, -3.848], [3.079, 4.354, -3.848], [1.539, 1.088, -3.848], [1.539, 2.177, -2.309], [0.0, 7.619, -2.309], [1.539, 6.531, -2.309], [0.0, 3.265, -2.309], [4.618, 2.177, -2.309], [3.079, 7.619, -2.309], [4.618, 6.531, -2.309], [3.079, 3.265, -2.309], [3.079, 4.354, -0.77], [1.539, 1.088, -0.77], [3.079, 0.0, -0.77], [1.539, 5.442, -0.77], [6.157, 4.354, -0.77], [4.618, 1.088, -0.77], [6.157, 0.0, -0.77], [4.618, 5.442, -0.77], [4.618, 6.531, 0.77], [3.079, 3.265, 0.77], [4.618, 2.177, 0.77], [3.079, 7.619, 0.77], [1.539, 6.531, 0.77], [0.0, 3.265, 0.77], [1.539, 2.177, 0.77], [0.0, 7.619, 0.77], [0.0, 0.0, 2.309], [4.618, 5.442, 2.309], [0.0, 4.354, 2.309], [4.618, 1.088, 2.309], [3.079, 0.0, 2.309], [1.539, 5.442, 2.309], [3.079, 4.354, 2.309], [1.539, 1.088, 2.309], [1.539, 2.177, 3.848], [0.0, 7.619, 3.848], [1.539, 6.531, 3.848], [0.0, 3.265, 3.848], [4.618, 2.177, 3.848], [3.079, 7.619, 3.848], [4.618, 6.531, 3.848], [3.079, 3.265, 3.848], [3.079, 4.351, 5.385], [1.539, 1.082, 5.385], [3.079, -0.01, 5.391], [1.54, 5.438, 5.397], [0.0, 4.351, 5.387], [4.618, 1.082, 5.385], [0.0, -0.01, 5.39], [4.618, 5.438, 5.397], [1.539, 2.171, 6.92], [4.619, 2.171, 6.92], [3.079, 3.266, 6.919], [0.0, 7.596, 6.922], [0.0, 3.268, 6.926], [3.079, 7.595, 6.924], [4.619, 6.519, 6.952], [1.539, 6.519, 6.952], [1.54, 1.03, 8.433], [4.618, 1.029, 8.433], [3.079, 4.379, 8.449], [0.0, 4.376, 8.466], [3.079, 8.661, 8.461], [0.001, 8.66, 8.462], [4.617, 5.454, 8.525], [1.542, 5.454, 8.526], [3.079, 3.213, 9.867], [0.001, 3.201, 9.888], [1.544, 2.169, 9.894], [4.615, 2.169, 9.893], [0.001, 7.592, 10.005], [3.079, 7.622, 10.032], [4.617, 6.491, 10.16], [1.541, 6.49, 10.16], [3.079, 8.657, 11.57], [-0.0, 8.629, 11.656], [3.08, 3.795, 11.743], [-0.0, 3.722, 11.792], [1.594, 1.615, 12.238], [4.564, 1.615, 12.237], [4.636, 5.543, 12.536], [1.521, 5.538, 12.536], [3.076, 7.249, 13.508], [0.003, 7.184, 13.629], [1.724, 2.232, 14.659], [4.434, 2.236, 14.66], [4.618, 4.667, 14.962], [1.539, 4.663, 14.963], [3.079, 7.743, 15.997], [0.002, 7.778, 16.071], [1.569, 0.958, 16.794], [4.596, 0.958, 16.792], [3.08, 5.344, 16.847], [0.002, 5.348, 16.85], [3.084, 2.886, 17.678], [0.002, 2.876, 17.58], [1.54, 6.022, 18.761], [4.618, 6.014, 18.761], [1.542, 8.55, 19.053], [4.621, 8.546, 19.05], [3.082, 2.968, 20.213], [-0.003, 2.913, 20.112], [1.494, 4.863, 21.0], [4.672, 4.859, 21.01], [3.086, 0.529, 20.994], [-0.002, 0.489, 20.914], [3.088, 6.738, 21.47], [0.006, 6.794, 21.874]]}}, {"contact_face": "(100)", "contact_strains_percent": [-1.0, -2.2], "area_angstrom2": 53.6, "formula": "C52Ge24Pt16Si57", "electron_barrier_eV": 0.46, "hole_barrier_eV": 1.76, "interface_energy_J_per_m2": 1.76, "rough_electron_barriers_at_the_semiconductors_upper_and_lower_faces_from_the_field_in_its_middle_eV": [0.38, 0.54], "k_mesh": [4, 4, 1], "largest_force_eV_per_angstrom": 0.222, "relaxation_settled": true, "thickest_mixed_layer_angstrom": 0.6, "contact_atoms": 40, "contact_atoms_over_3.6_angstrom_from_the_semiconductors": 23, "structure_from_the_learned_potential": {"lattice_angstrom": [[6.157, 0.0, 0.0], [0.0, 8.707, 0.0], [-2.371, -3.913, 34.62]], "species": ["Pt", "Pt", "Pt", "Ge", "Ge", "Ge", "Ge", "Ge", "Ge", "Pt", "Pt", "Si", "Pt", "Pt", "Si", "Si", "Si", "C", "Si", "C", "Si", "C", "Si", "Si", "C", "C", "Si", "C", "C", "C", "Si", "C", "Si", "Si", "Si", "C", "Si", "C", "Si", "C", "Si", "C", "Si", "C", "Si", "C", "Si", "C", "Si", "C", "Si", "C", "Si", "C", "Si", "C", "Si", "C", "Si", "C", "Si", "C", "Si", "C", "Si", "C", "Si", "C", "Si", "C", "Si", "C", "Si", "C", "Si", "C", "Si", "C", "Si", "C", "Si", "C", "Si", "C", "Si", "C", "Si", "C", "Si", "C", "Si", "C", "Si", "C", "Si", "C", "Si", "C", "Si", "C", "Si", "C", "Si", "Si", "Si", "C", "C", "C", "C", "Si", "C", "C", "C", "Si", "Si", "Si", "Si", "C", "Si", "C", "Si", "Si", "Pt", "Pt", "Ge", "Ge", "Pt", "Ge", "Ge", "Ge", "Ge", "Pt", "Pt", "Pt", "Ge", "Ge", "Ge", "Ge", "Ge", "Ge", "Pt", "Pt", "Pt", "Ge", "Ge", "Ge", "Ge", "Ge", "Ge"], "cartesian_positions_angstrom": [[2.381, 6.546, -14.915], [2.361, 3.632, -14.813], [2.394, 0.652, -14.678], [0.09, 6.144, -13.928], [0.024, 3.687, -13.812], [0.091, 0.659, -13.579], [3.179, 2.22, -12.912], [2.9, 5.226, -12.839], [3.283, 7.921, -12.537], [5.73, 7.544, -12.036], [5.375, 2.491, -11.82], [1.537, 2.359, -11.214], [1.482, 5.86, -10.735], [4.462, 5.423, -10.738], [0.047, 4.098, -10.12], [3.141, 0.081, -10.069], [2.806, 4.023, -10.049], [4.669, 1.17, -10.044], [-0.012, 0.017, -10.001], [1.564, 1.036, -9.922], [4.627, 6.522, -8.564], [3.113, 7.653, -8.519], [1.536, 6.613, -8.495], [4.619, 2.17, -8.475], [0.016, 3.241, -8.446], [6.136, 7.644, -8.444], [1.53, 2.113, -8.389], [3.044, 3.213, -8.4], [4.618, 5.442, -6.978], [1.546, 5.464, -6.968], [0.006, 4.37, -6.948], [4.615, 1.097, -6.918], [3.077, 4.365, -6.934], [3.091, -0.004, -6.93], [6.139, -0.007, -6.901], [1.532, 1.052, -6.875], [4.617, 6.521, -5.403], [3.076, 3.277, -5.389], [4.617, 2.188, -5.385], [3.083, 7.61, -5.397], [1.54, 6.532, -5.394], [6.161, 3.279, -5.398], [1.54, 2.18, -5.374], [6.151, 7.606, -5.38], [0.0, 0.0, -3.848], [4.618, 5.442, -3.848], [0.0, 4.354, -3.848], [4.618, 1.088, -3.848], [3.079, 0.0, -3.848], [1.539, 5.442, -3.848], [3.079, 4.354, -3.848], [1.539, 1.088, -3.848], [1.539, 2.177, -2.309], [0.0, 7.619, -2.309], [1.539, 6.531, -2.309], [0.0, 3.265, -2.309], [4.618, 2.177, -2.309], [3.079, 7.619, -2.309], [4.618, 6.531, -2.309], [3.079, 3.265, -2.309], [3.079, 4.354, -0.77], [1.539, 1.088, -0.77], [3.079, 0.0, -0.77], [1.539, 5.442, -0.77], [6.157, 4.354, -0.77], [4.618, 1.088, -0.77], [6.157, 0.0, -0.77], [4.618, 5.442, -0.77], [4.618, 6.531, 0.77], [3.079, 3.265, 0.77], [4.618, 2.177, 0.77], [3.079, 7.619, 0.77], [1.539, 6.531, 0.77], [0.0, 3.265, 0.77], [1.539, 2.177, 0.77], [0.0, 7.619, 0.77], [0.0, 0.0, 2.309], [4.618, 5.442, 2.309], [0.0, 4.354, 2.309], [4.618, 1.088, 2.309], [3.079, 0.0, 2.309], [1.539, 5.442, 2.309], [3.079, 4.354, 2.309], [1.539, 1.088, 2.309], [1.539, 2.177, 3.848], [0.0, 7.619, 3.848], [1.539, 6.531, 3.848], [0.0, 3.265, 3.848], [4.618, 2.177, 3.848], [3.079, 7.619, 3.848], [4.618, 6.531, 3.848], [3.079, 3.265, 3.848], [3.079, 4.351, 5.403], [1.542, 1.093, 5.392], [3.076, -0.002, 5.395], [1.542, 5.435, 5.388], [-0.0, 4.354, 5.386], [4.616, 1.087, 5.384], [0.002, 0.001, 5.374], [4.615, 5.438, 5.39], [4.618, 2.187, 6.907], [0.001, 7.598, 6.894], [4.614, 6.523, 6.923], [1.543, 2.194, 6.926], [1.54, 6.512, 6.924], [-0.002, 3.273, 6.935], [3.071, 7.605, 6.954], [3.084, 3.276, 6.979], [4.618, 1.045, 8.395], [0.015, 8.689, 8.399], [1.531, 1.091, 8.434], [1.537, 5.416, 8.47], [4.624, 5.444, 8.479], [3.066, 0.008, 8.495], [6.151, 4.337, 8.496], [3.083, 4.349, 8.581], [4.622, 2.062, 9.916], [0.046, 7.615, 9.91], [4.743, 6.544, 9.974], [6.093, 3.193, 9.964], [1.455, 6.455, 10.004], [1.365, 2.017, 10.066], [3.078, 7.91, 10.748], [3.01, 3.429, 10.891], [0.366, 0.197, 11.4], [5.561, 3.559, 11.898], [4.44, 1.228, 12.122], [4.252, 5.684, 12.164], [1.767, 5.401, 12.156], [2.423, 8.562, 13.138], [2.343, 2.533, 13.178], [6.146, 5.514, 13.925], [0.055, 8.417, 13.982], [0.041, 2.576, 14.114], [4.017, 5.512, 15.117], [3.966, 8.337, 15.027], [3.91, 2.661, 15.04], [0.808, 4.116, 15.914], [0.783, 6.945, 15.891], [0.8, 1.12, 15.963], [3.08, 4.082, 16.957], [3.077, 6.931, 16.963], [3.104, 1.126, 16.875], [5.385, 4.116, 17.871], [5.397, 6.905, 17.948], [5.377, 1.142, 17.87], [2.349, 5.486, 18.984], [2.297, 8.392, 18.852], [2.313, 2.593, 18.806]]}, "structure_relaxed_in_r2scan": {"lattice_angstrom": [[6.157, 0.0, 0.0], [0.0, 8.707, 0.0], [-2.439, -3.811, 34.651]], "species": ["Pt", "Pt", "Pt", "Ge", "Ge", "Ge", "Ge", "Ge", "Ge", "Pt", "Pt", "Si", "Pt", "Pt", "Si", "Si", "Si", "C", "Si", "C", "Si", "C", "Si", "Si", "C", "C", "Si", "C", "C", "C", "Si", "C", "Si", "Si", "Si", "C", "Si", "C", "Si", "C", "Si", "C", "Si", "C", "Si", "C", "Si", "C", "Si", "C", "Si", "C", "Si", "C", "Si", "C", "Si", "C", "Si", "C", "Si", "C", "Si", "C", "Si", "C", "Si", "C", "Si", "C", "Si", "C", "Si", "C", "Si", "C", "Si", "C", "Si", "C", "Si", "C", "Si", "C", "Si", "C", "Si", "C", "Si", "C", "Si", "C", "Si", "C", "Si", "C", "Si", "C", "Si", "C", "Si", "C", "Si", "Si", "Si", "C", "C", "C", "C", "Si", "C", "C", "C", "Si", "Si", "Si", "Si", "C", "Si", "C", "Si", "Si", "Pt", "Pt", "Ge", "Ge", "Pt", "Ge", "Ge", "Ge", "Ge", "Pt", "Pt", "Pt", "Ge", "Ge", "Ge", "Ge", "Ge", "Ge", "Pt", "Pt", "Pt", "Ge", "Ge", "Ge", "Ge", "Ge", "Ge"], "cartesian_positions_angstrom": [[2.579, 6.456, -14.743], [2.548, 3.524, -14.846], [2.432, 0.638, -14.876], [0.259, 6.114, -13.816], [0.193, 3.567, -13.85], [0.144, 0.634, -13.843], [3.26, 2.013, -12.925], [3.795, 4.951, -13.1], [3.398, 7.905, -12.701], [5.824, 7.73, -12.088], [5.516, 2.21, -11.873], [1.648, 2.316, -11.232], [1.246, 5.875, -10.667], [4.466, 5.561, -10.706], [-0.078, 3.967, -10.223], [3.183, 0.059, -10.028], [2.749, 4.15, -10.087], [4.712, 1.118, -10.004], [0.064, -0.004, -9.964], [1.634, 1.033, -9.887], [4.64, 6.532, -8.513], [3.116, 7.632, -8.502], [1.544, 6.589, -8.457], [4.608, 2.179, -8.484], [0.004, 3.24, -8.487], [6.163, 7.632, -8.408], [1.548, 2.131, -8.393], [3.041, 3.261, -8.447], [4.626, 5.434, -6.966], [1.552, 5.437, -6.963], [0.004, 4.354, -6.96], [4.615, 1.094, -6.927], [3.089, 4.354, -6.932], [3.086, 0.002, -6.92], [6.15, -0.001, -6.888], [1.535, 1.069, -6.877], [4.622, 6.514, -5.403], [3.079, 3.269, -5.381], [4.618, 2.183, -5.391], [3.086, 7.604, -5.394], [1.541, 6.524, -5.4], [6.163, 3.271, -5.401], [1.542, 2.18, -5.374], [6.154, 7.604, -5.37], [0.0, 0.0, -3.848], [4.618, 5.442, -3.848], [0.0, 4.354, -3.848], [4.618, 1.088, -3.848], [3.079, 0.0, -3.848], [1.539, 5.442, -3.848], [3.079, 4.354, -3.848], [1.539, 1.088, -3.848], [1.539, 2.177, -2.309], [0.0, 7.619, -2.309], [1.539, 6.531, -2.309], [0.0, 3.265, -2.309], [4.618, 2.177, -2.309], [3.079, 7.619, -2.309], [4.618, 6.531, -2.309], [3.079, 3.265, -2.309], [3.079, 4.354, -0.77], [1.539, 1.088, -0.77], [3.079, 0.0, -0.77], [1.539, 5.442, -0.77], [6.157, 4.354, -0.77], [4.618, 1.088, -0.77], [6.157, 0.0, -0.77], [4.618, 5.442, -0.77], [4.618, 6.531, 0.77], [3.079, 3.265, 0.77], [4.618, 2.177, 0.77], [3.079, 7.619, 0.77], [1.539, 6.531, 0.77], [0.0, 3.265, 0.77], [1.539, 2.177, 0.77], [0.0, 7.619, 0.77], [0.0, 0.0, 2.309], [4.618, 5.442, 2.309], [0.0, 4.354, 2.309], [4.618, 1.088, 2.309], [3.079, 0.0, 2.309], [1.539, 5.442, 2.309], [3.079, 4.354, 2.309], [1.539, 1.088, 2.309], [1.539, 2.177, 3.848], [0.0, 7.619, 3.848], [1.539, 6.531, 3.848], [0.0, 3.265, 3.848], [4.618, 2.177, 3.848], [3.079, 7.619, 3.848], [4.618, 6.531, 3.848], [3.079, 3.265, 3.848], [3.079, 4.347, 5.409], [1.543, 1.094, 5.388], [3.077, -0.004, 5.394], [1.54, 5.431, 5.384], [-0.001, 4.351, 5.392], [4.618, 1.086, 5.38], [0.004, 0.0, 5.377], [4.615, 5.434, 5.387], [4.623, 2.194, 6.9], [-0.001, 7.602, 6.897], [4.615, 6.52, 6.922], [1.546, 2.198, 6.923], [1.536, 6.512, 6.921], [0.002, 3.278, 6.942], [3.072, 7.6, 6.944], [3.088, 3.278, 6.981], [4.623, 1.061, 8.386], [0.022, 8.704, 8.393], [1.537, 1.098, 8.422], [1.533, 5.431, 8.474], [4.629, 5.462, 8.492], [3.074, 0.017, 8.46], [6.15, 4.344, 8.508], [3.084, 4.358, 8.586], [4.617, 2.038, 9.936], [0.048, 7.648, 9.922], [4.74, 6.563, 9.99], [6.085, 3.18, 9.969], [1.461, 6.462, 10.017], [1.363, 1.997, 10.069], [3.074, 7.954, 10.68], [3.01, 3.415, 10.87], [0.333, 0.222, 11.428], [5.527, 3.523, 11.9], [4.382, 1.229, 12.158], [4.332, 5.703, 12.17], [1.821, 5.413, 12.168], [2.426, 8.444, 13.113], [2.363, 2.605, 13.18], [6.185, 5.492, 13.918], [0.073, 8.453, 13.975], [0.09, 2.618, 14.106], [4.155, 5.485, 15.22], [3.994, 8.435, 14.981], [3.96, 2.648, 15.007], [0.844, 4.077, 15.934], [0.865, 6.976, 15.822], [0.844, 1.151, 15.952], [3.123, 4.083, 17.003], [3.161, 6.944, 16.891], [3.159, 1.161, 16.889], [5.448, 4.039, 17.927], [5.475, 7.006, 17.863], [5.461, 1.196, 17.921], [2.307, 5.557, 18.863], [2.418, 8.385, 18.829], [2.427, 2.586, 18.87]]}}], "notes_on_the_results": {"notes": ["the search could add or remove atoms at the chemical potentials given, as if from a reservoir, and the interface energy includes what that gained; had the two crystals been their only source, with pure elements left over, the same cells would give 2.10 J/m², or less if those elements reacted in turn"]}, "run_times": ["structure search with the learned potential PET-MAD, 3 runs (149 to 165 atoms): 526 to 559 s each on 16 vCPUs (Intel Xeon).", "r²SCAN relaxation in our DFT code, 2 runs (149 to 165 atoms): 125 to 198 s each on 16 vCPUs (AMD EPYC).", "r²SCAN single point in our DFT code (165 atoms): 461 s on 16 vCPUs (AMD EPYC).", "r²SCAN single point in our DFT code (149 atoms): 142 s on 16 vCPUs (AMD EPYC)."]}